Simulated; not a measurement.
{"formula": "Ag5F6", "space_group": "C2/m", "property": "relaxed structure and formation energy", "method": {"name": "r²SCAN", "program": "dft", "known_error": "On oxides and halides in our tests, it missed measured formation enthalpies by 0.07 eV per atom and volumes by 1% on average. Its competing phases and elements may have used any of our builds. Put on one zero, their energies agreed within 0.13 meV per atom in nine of ten, but about one magnetic run in fifty ended in another state."}, "notes": ["The hull is built from a list of measured and predicted phases of these elements, in the same method. Most of those were relaxed by a learned potential and then loosely by DFT, which in a few left the potential's cell as it was.", "In our tests the cohesive energies of 22 transition metals missed by 0.4 eV per atom on average, and a compound carries its elements' errors in proportion.", "The states at the Fermi level are averaged over about 0.1 eV.", "A label such as Ag1 counts that element's sites, in the structure's order.", "The formation energy is relative to fcc Ag and F₂ molecules.", "Our list of phases has no other structure of this formula, so none was compared."], "caution": "Some of these results are doubtful; see the notes after them.", "structure": {"cell": {"a": 6.484, "b": 9.866, "c": 5.71, "beta": 114.61}, "sites": [["Ag", "2a", 0, 0, 0], ["Ag", "4g", 0, 0.3505, 0], ["Ag", "4h", 0, 0.185, 0.5], ["F", "4i", 0.2138, 0, 0.7185], ["F", "8j", 0.255, 0.3366, 0.7699]], "relaxed_in": "r²SCAN", "before_relaxation": {"source": "a calculated one from the Open Quantum Materials Database", "space_group": "C2/m", "cell": {"a": 5.927, "b": 9.648, "c": 6.15, "beta": 112.22}, "sites": [["Ag", "2a", 0, 0, 0], ["Ag", "4g", 0, 0.3513, 0], ["Ag", "4h", 0, 0.1853, 0.5], ["F", "4i", 0.2157, 0, 0.7088], ["F", "8j", 0.2491, 0.3393, 0.7607]]}}, "values": {"formation_energy_eV_per_atom": -1.176, "energy_above_hull_meV_per_atom": 35, "cohesive_energy_eV_per_atom": 2.96, "band_gap_eV": 0.0, "states_at_fermi_level_per_eV_per_atom": 0.31, "unenhanced_sommerfeld_coefficient_mJ_per_K2_per_mol_of_atoms": 0.73, "density_g_per_cm3": 6.53, "volume_Å3_per_atom": 15.1, "magnetic_order": "none", "dimensions_of_bonding": 3, "is_polar": false, "nearest_neighbours_Å": {"Ag–F": 2.26}, "neighbours": {"Ag1": "6 F (4 at 2.26 and 2 at 2.52 Å) [AgF₆ octahedron, uneven bonds, angles 86 to 94°]", "Ag2": "6 F (2 at 2.39, 2 at 2.43 and 2 at 2.51 Å) and 1 Ag at 2.95 Å [AgF₆ octahedron, angles 79 to 104°]", "Ag3": "6 F (2 at 2.29, 2 at 2.32 and 2 at 2.64 Å) [AgF₆ octahedron, uneven bonds, angles 76 to 98°]", "F1": "5 Ag (2 at 2.32, 2 at 2.39 and 1 at 2.52 Å)", "F2": "5 Ag at 2.26 to 2.64 Å"}, "lowest_mixture_of_other_formulas": [{"formula": "Ag3F4", "space_group": "I-42d", "share_of_atoms": 0.636, "formation_energy_eV_per_atom": -1.241, "structure_is_by_analogy": true}, {"formula": "AgF", "space_group": "P6_3/mmc", "share_of_atoms": 0.364, "formation_energy_eV_per_atom": -1.159, "structure_is_from": "our own calculations"}], "energy_above_that_mixture_meV_per_atom": 35}, "notes_on_the_results": {"notes": ["DFT reaches this structure both by itself and after a learned potential has taken the relaxation's first steps. No distortion of lower symmetry was looked for, except any that an order of spins or orbitals brings, so the crystal may be unstable against one.", "Through their 6 F, Ag1 and Ag2 each share edges with 10 Ag, and corners with 4 Ag (Ag–F–Ag 166 to 176°). Through its 6 F, Ag3 shares edges with 9 Ag, and corners with 6 Ag (Ag–F–Ag 166 to 176°).", "The AgF in the mixture lies 20 meV per atom below a measured form, which is in space group Fm-3m (COD 9008598).", "No lower state came from starting with parallel or opposed spins.", "By the formula's charges, there are holes on its Ag or its anions, which r²SCAN may spread too far. So the real crystal may have moments or a gap, as most other salts with such holes do in our calculations."]}, "run_times": {"relaxation_and_ground_state": ["The learned potential PET-MAD, first guess at the structure, which DFT may not use (11 atoms): 14 s on 4 vCPUs (AMD EPYC).", "r²SCAN single point, 3 runs (11 atoms): from 11 s (160 k-points, light settings) to 17 s (63 k-points, spin-polarised) on 4 vCPUs (AMD EPYC), summing to 42 s.", "r²SCAN single point, 15 runs: from 7 s (11 atoms, 160 k-points, spin-polarised, light settings) to 22 s (22 atoms, 80 k-points, spin-polarised, light settings) on 16 vCPUs (AMD EPYC), summing to 2.9 min.", "r²SCAN relaxation, 6 runs (11 atoms): from 8 s (240 k-points, 2 steps) to 57 s (240 k-points, spin-polarised, 17 steps) on 16 vCPUs (AMD EPYC), summing to 2.8 min.", "r²SCAN single point with band energies (11 atoms, 270 k-points, bands at 366 k-points): 18 s on 16 vCPUs (AMD EPYC).", "Together these used 98 vCPU-minutes."]}}